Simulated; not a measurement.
{"formula": "ZrGe2O6", "space_group": "C2/c", "property": "point defect", "of": {"defect": "interstitial H"}, "method": {"name": "r²SCAN supercell at one k-point, searched from several starting structures in PBEsol, corrected for its size, and set against HSE06's band edges", "program": "VASP 6.6.1, with our DFT code for the band edges and the permittivity, and pydefect 0.10.1 for the correction"}, "notes": ["Charges from +1 to −1 were calculated, in a supercell of 72 atoms whose images lie 10.2 Å apart. There, at one mean-value k-point, away from Γ, VASP relaxed eleven defect structures with PBEsol, and then, with r²SCAN, the best at each charge that the defect held. A relaxation stops, often at its first step in the second functional, once it is predicted to gain under 4 meV more in the first or 8 meV in the second, and that gain is counted. One that runs out of steps may have up to 50 meV left. The size correction (after Kumagai and Oba) uses a static permittivity of 7.7 to 9.5 by axis.", "Only its likeliest places were calculated, so a lower one may have been missed. Only the nearest neighbours are listed, so longer bonds may be left out.", "The remaining notes are on the crystal's structure and ground state.", "The gap in r²SCAN is typically 20 to 30% too narrow, by our tests."], "caution": "Some of these results are doubtful; see the notes after them.", "structure": {"cell": {"a": 10.239, "b": 9.358, "c": 5.659, "beta": 109.38}, "sites": [["Zr", "4e", 0, 0.1094, 0.25], ["Ge", "8f", 0.2014, 0.4182, 0.2507], ["O", "8f", 0.1159, 0.0618, 0.6303], ["O", "8f", 0.1339, 0.492, 0.9538], ["O", "8f", 0.1455, 0.2426, 0.23]], "relaxed_in": "r²SCAN", "starting_structure": "a calculated one from the Alexandria database"}, "values": {"stable_charges": null, "transition_levels": null, "formation_energy_with_fermi_level_at_valence_band_top_eV": null, "formation_energy_with_fermi_level_in_mid_gap_eV": null}, "ground_state": {"method": "r²SCAN", "program": "our DFT code", "energy_above_hull_meV_per_atom": 69, "magnetic_order": "none"}, "notes_on_the_results": {"notes": ["The band edges are HSE06's, by our DFT code, 6.1 eV apart. Aligned by the mean electrostatic potential, HSE06's valence-band top lies 0.83 eV below r²SCAN's, and its conduction-band bottom 0.37 eV above r²SCAN's, whose gap is 4.86 eV with the supercell's settings. Unless it is said below, a deep level stays put while those edges move, so its depth changes by that edge's shift.", "The defect's levels aren't settled, since at a charge of −1 the whole cell rearranged. Started from the same rearrangement, the perfect supercell gains nothing that matters in PBEsol, so the rearrangement is the defect's own, and reaches too far for this cell.", "The study goes on without counting those runs of the defect, so none of the numbers below is settled. As the Fermi level rises through the gap, the defect's charge goes from +1 to 0, then −1. (+1/0) lies 4.42 eV above the valence-band top and 1.63 eV below the conduction-band bottom: its electron traps itself on a single Ge (one with 4 O neighbours). That comes from the closed shell's own orbital, counted from the band edge, which avoids the self-interaction that spreads such a carrier. This level moves with that edge, so HSE06's shift is no part of its depth. In our tests an electron that spreads this far over its neighbours came out up to 1 eV deeper than in HSE06, where that charge often wasn't stable. (0/−1) lies 4.49 eV above the valence-band top and 1.56 eV below the conduction-band bottom. A missing state could only deepen the donor level.", "At a charge of +1, it has 1 O at 0.99 Å. At a charge of −1, it has 1 Ge at 1.55 Å. At a charge of 0 the defect has the trapped electron. 40% of its orbital is on one Ge, with 47% in all on four O nearby. The Ge's 4 bonds to O, of 1.72 to 1.88 Å, lengthen by between 0.04 and 0.73 Å. The Ge moves 0.84 Å relative to those neighbours. A bond breaks between one Ge and one O, which part from 1.88 to 2.61 Å.", "Formation energy, not settled: 0.30 eV with the Fermi level in mid-gap (−2.73 eV at the valence-band top and 0.14 eV at the conduction-band bottom), under the conditions of growth that favour the defect most, with a chemical potential, counted from the element at 0 K, of −0.71 eV for H, in equilibrium with H₂ gas at 1000 K and 1 bar. Steam and other gaseous compounds are counted only as solids at 0 K, so in a crystal that hydrogen reduces easily the true energy is higher. Where the energy is below zero, the defect would form until it had moved the Fermi level. From H₂ gas at 1000 K and 1 bar, whatever else that would form, H⁺ costs −2.73 eV with the Fermi level at the valence-band top.", "At a charge of 0 the defect can capture a hole from the valence-band top, which frees 4.42 eV. Its luminescence isn't settled, since its levels aren't, so these numbers are only for information. The atoms then move, by 8.7 amu^½ Å in mass-weighted distance, and give 2.65 eV to phonons, so the emission peaks at 1.77 eV. Of that relaxation, 0.32 eV is the correction for the cell's size, mostly for the ions' polarisation beyond it. The motion and its forces are only those within the cell. By the forces that set off that motion, the phonons' mean energy is 45 meV, and so the Huang–Rhys factor is 58. That makes the band 0.82 eV wide at half its height in the cold, and 0.97 eV at 300 K. The two states' parabolas cross 0.30 eV up, which is the classical barrier to capture without light. Any error in HSE06's gap passes into these energies.", "At a charge of −1 at least one starting structure didn't settle, or rearranged the whole cell, and is left out.", "These further numbers aren't settled. Another state at a charge of −1 isn't counted, since the whole cell rearranged. If it is counted, then by r²SCAN's own states, at +1, 0 and −1, without the trapped one, (+1/−1) lies 1.71 eV below the conduction-band bottom."], "on_the_method": {"known_error": "This sort of defect wasn't checked systematically, but donors' levels deeper than 0.1 eV were 0.4 eV from measured ones on average, and anion vacancies' 0.6 eV; formation energies were 0.5 eV off for Schottky and Frenkel pairs, nearly all in halides, and a like calculation of neutral oxygen vacancies was 0.8 eV off."}}, "run_times": {"this_property": ["Our DFT code, r²SCAN single point (18 atoms, 36 k-points): 9 s on 4 vCPUs (AMD EPYC).", "Our DFT code, HSE06 single point with band energies (18 atoms, 24 k-points, bands at 1 k-point): 59 s on 16 vCPUs (AMD EPYC).", "Our DFT code, r²SCAN single point with band energies (18 atoms, 75 k-points, bands at 4 k-points): 16 s on 4 vCPUs (AMD EPYC).", "Our DFT code, r²SCAN DFPT Γ-point phonons, permittivity and Born charges with their ground state (18 atoms, 36 k-points, further k-points of its own for the field's response): 51 s on 16 vCPUs (AMD EPYC).", "pydefect, finite-size charge corrections, 21 runs: 2 to 4 s each on 4 vCPUs, summing to 61 s.", "Its runs, timed or not, include those on the perfect crystal, and any on an element, but not those behind its hull of competing phases."]}}